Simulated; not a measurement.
{"formula": "HfAu4Zn2", "space_group": "R-3m", "property": "optical response and colour of a metal", "method": {"name": "r²SCAN", "program": "dft", "known_error": "In our tests on 21 metals, its reflectance near 633 nm missed the measured one by 4 percentage points in the median, but by 19 to 28 in copper, TiN and AuAl₂, and in an earlier test by 38 in VN."}, "notes": ["The spectrum is that of independent particles, without local fields or spin–orbit coupling. The free electrons' damping isn't calculated, but taken as 0.1 eV. The transitions between bands are smeared by 0.1 eV, and their lifetimes, which would smooth peaks and dips, are left out.", "A reflectance is a flat surface's at normal incidence, and the colour is that of its mirror reflection in daylight. They and ε are means over polarisations. The film is free-standing and has that mean ε, and the sunlight is AM1.5G. The sphere is far smaller than the wavelength, and a value for a range is a mean over photon energy.", "r²SCAN puts the filled d bands of Au too high, so any transitions from them begin too low, in a true metal by some tenths of an eV.", "The lowest plasmon is taken as the first energy at which ε₁ rises through zero with an ε₂ under 2, or under 5 if that zero is sharp. The strongest peak of energy loss can lie far higher. Over 8 eV ε₁ often grazes zero, so the plasmon can be many eV wide, and another zero could have counted. Its energy hasn't been tested against measurement."], "structure": {"cell": {"a": 4.488, "c": 21.285}, "sites": [["Hf", "3a", 0, 0, 0], ["Au", "6c", 0, 0, 0.1317], ["Au", "6c", 0, 0, 0.3955], ["Zn", "6c", 0, 0, 0.2568]], "relaxed_in": "r²SCAN", "starting_structure": "a calculated one from the Alexandria database"}, "values": {"unscreened_plasma_energy_of_free_electrons_eV": 5.28, "least_unscreened_plasma_energy_over_polarisations_eV": 4.13, "polarisation_of_plasmon_and_onset": "across c", "lowest_plasmon_eV": 11.82, "interband_onset_eV": null, "reflectance_percent": {"450 nm": 59, "550 nm": 61, "633 nm": 64, "650 nm": 65}, "permittivity_at_633_nm": {"ε1": -8.8, "ε2": 18}, "interband_ε2": {"0.5 eV": 87, "0.75 eV": 78, "1 eV": 46, "1.25 eV": 32, "1.5 eV": 20, "2 eV": 17, "3 eV": 7.0, "5 eV": 7.1}, "plasmonic_quality_−ε1/ε2_at_633_nm": 0.5, "colour_CIELAB": {"L*": 83, "a*": 0, "b*": 3, "C*": 3}, "sunlight_absorbed_by_an_opaque_piece_percent": 31, "daylight_through_a_10_nm_film_percent": 26, "width_of_hyperbolic_range_eV": 0.0, "absorption_of_a_small_sphere_in_water_um2_per_um3": {"400 to 700 nm": 22, "700 to 1350 nm": 3.9}, "mean_interband_ε2_from_800_to_2500_nm": 52}, "ground_state": {"method": "r²SCAN", "program": "dft", "energy_above_hull_meV_per_atom": 103, "magnetic_order": "none"}, "notes_on_the_results": {"notes": ["The free electrons' plasma energy is 5.28 eV (5.8 across c and 4.1 along c). The plasmon is given for light polarised across c, where the crystal conducts best. That polarisation's ε₁ first rises through zero at 3.30 eV, but with an ε₂ of 7.2 that is too damped to count as a plasmon. The lowest zero that is sharp, or has little loss, is the plasmon at 11.82 eV.", "Up to 8 eV, the mean ε₂ of the transitions between bands has a local peak of 10 at 4.4 eV. For light polarised across c, the ε₂ of the transitions between bands is already over 1 at 0.3 eV, the lowest energy that is looked at, so no onset is given. A clear window, in which it stays under 1 just above the plasmon, is looked for only where the plasmon lies under 5 eV.", "Between 0.5 and 5 eV, a small sphere of it in water absorbs with its most prominent peak at 3.16 eV, where its cross-section for each volume is 48 μm² per μm³ and ε is −3.9 + 6.0i for the polarisation that absorbs most. By 5 eV that cross-section has risen further, to 72. The sphere's plasmon needs ε₁ near −3.5 and a small ε₂.", "From 3.30 eV to 3.76 eV, ε₁ is negative for one polarisation and positive for another, and that is the widest of several such stretches. But to count as hyperbolic it has to be larger in size than ε₂ in both, and no such range is 0.05 eV wide. Within that stretch it comes nearest at 3.63 eV, where ε is 2.3 + 7.6i across c and −1.6 + 5.3i along c."]}, "run_times": {"this_property": ["r²SCAN single point with independent-particle optics (7 atoms, 500 k-points, 106 bands, k·p interpolation between the k-points): 68 s on 4 vCPUs (Intel Xeon)."]}}